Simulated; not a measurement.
{"formula": "AgInSe2", "space_group": "R-3m", "property": "surface energy and work function", "of": {"face": "(1 0 -1 1)", "termination": "half a plane of Ag, with Se at 0.83 Å beneath it as cut"}, "method": {"name": "r²SCAN on a slab", "program": "dft", "known_error": "In our r²SCAN tests, work functions were 0.2 eV too low on average and up to 0.7 (37 faces of 16 crystals), and five elements' mean surface energies within 21% of measurement; compounds' are untested."}, "notes": ["The surface stress is rough: in our test on one face of a metal, it went from 0.8 to 1.9 N/m with the mesh and the thickness.", "The cut leaves half of one plane on each side, and a face that ends in a whole plane can have very different values.", "The cut breaks 11.2 Ag–Se (2.87 Å) and 7.5 In–Se (2.78 Å) bonds per nm², for the two new faces together.", "The slab is bare and stoichiometric. A learned potential (PET-OMat) chose its cut and starting positions, from which r²SCAN relaxed it. A reconstruction may have been missed, and no other thickness was tried.", "The remaining notes are on the crystal's structure and ground state.", "A real form can lie above another if it is made at high pressure or temperature. DFT can also misrank two forms, as r²SCAN puts rutile above anatase, and hcp Co above bcc.", "r²SCAN puts Cu's and Ag's filled d levels too high, so such a compound's gap is typically 0.6 to 1.1 eV too narrow, and can close."], "caution": "Some of these results are doubtful; see the notes after them.", "values": {"surface_energy_J_per_m2": 0.25, "work_function_eV": null, "tensile_surface_stress_averaged_over_directions_N_per_m": -0.3, "outer_atoms_move_out_from_slab_middle_A": {"Ag": -1.02}}, "structure": {"cell": {"a": 3.964, "c": 19.891}, "sites": [["Ag", "3a", 0, 0, 0], ["In", "3b", 0, 0, 0.5], ["Se", "6c", 0, 0, 0.2464]], "relaxed_in": "r²SCAN", "starting_structure": "a calculated one from the Materials Project", "slab": {"atoms": 40, "thickness_A": 16.9, "surface_cell": {"a": 7.01, "b": 7.93, "gamma": 73.6}}}, "ground_state": {"method": "r²SCAN", "program": "dft", "energy_above_hull_meV_per_atom": 66, "magnetic_order": "none"}, "notes_on_the_results": {"notes": ["The crystal has next to no gap, but the slab has one of 0.60 eV, and its Fermi level is taken at the middle of that. So its levels are unreliable, and aren't given as values.", "Relaxing forms new Ag–Ag bonds of 2.84 Å.", "It moves Ag atoms by up to 1.7 Å, so the values are of a face that has rearranged, and may no longer end as it was cut.", "The atoms of so soft a crystal can stay where the learned potential left them, with forces under the limit, so the outer atoms' moves are unsure.", "The remaining notes are on the crystal's structure and ground state.", "The crystal lies 66 meV per atom above another structure of this formula, a measured one (COD 1509409) in space group I-42d."]}, "run_times": {"this_property": ["The learned potential PET-OMat, first guess at the structure, which DFT may not use (4 atoms): 7 s on 4 vCPUs (AMD EPYC).", "The learned potential PET-OMat, screening and relaxations of candidate slabs, 3 runs (at most 112 atoms): from 32 s (1 face) to 4.0 min (13 faces) on 16 vCPUs (AMD EPYC), summing to 5.7 min.", "r²SCAN relaxation in a fixed cell, 4 runs (cell with vacuum): from 22 s (16 atoms, 60 k-points, 5 steps) to 5.7 min (40 atoms, 30 k-points, 8 steps) on 16 vCPUs, summing to 7.4 min.", "r²SCAN single point, 6 runs: from 17 s (8 atoms, 1,120 k-points) to 3.5 min (40 atoms, 56 k-points, cell with vacuum) on 16 vCPUs, summing to 6.5 min.", "r²SCAN single point (4 atoms, 2,254 k-points): 42 s on 4 vCPUs (AMD EPYC 9R45).", "r²SCAN single point with band energies, 3 runs (cell with vacuum): from 30 s (16 atoms, 112 k-points, bands at 26 k-points) to 99 s (40 atoms, 56 k-points, bands at 20 k-points) on 16 vCPUs (AMD EPYC), summing to 3.4 min.", "Together these used 6.2 vCPU-hours.", "These runs were for 4 cuts of its faces together."]}}